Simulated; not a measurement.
{"formula": "Ca5Bi3F", "space_group": "I4/mcm", "property": "dielectric response", "method": {"name": "r²SCAN perturbation theory for the field, and r²SCAN+rVV10 finite displacements for the vibrations, at 0 K", "program": "dft", "known_error": "In our tests against measurements, in r²SCAN, electronic permittivities of main-group and closed-shell compounds were typically 4% too high (65 crystals), and static ones from 20 to 40 were 16% off (20, mostly measured at room temperature)."}, "notes": ["In our tests on crystals that have gaps under 1.5 eV and no Pb or Bi, the electronic permittivity was up to 40% off.", "The indices and the reflectance, at normal incidence, hold well below the gap and above the vibrations, and the polarisability is by Clausius and Mossotti's relation. A single permittivity is a mean over directions, and the single index and the reflectance follow from the mean electronic permittivity. The principal indices are listed lowest first, and the birefringence is their spread.", "Tensors have x along a and y in the plane of a and b, and a Born tensor is that of the atom at its site's listed position, with a row for each direction of the field. An element's sites are numbered in the structure's order.", "The listed frequencies are harmonic, at Γ and transverse, with each degenerate set given once. Stability away from Γ wasn't calculated.", "The remaining notes are on the crystal's structure and ground state.", "Without spin–orbit coupling, the gap in r²SCAN+rVV10 of a compound of Pb, Bi or Po can be far wider than the real one, as it is in PbTe and Bi₂Te₃.", "With spin–orbit coupling a gap in r²SCAN+rVV10 is usually too narrow, so it needn't be nearer the real one than the gap without."], "caution": "Some of these results are doubtful; see the notes after them.", "values": {"static_permittivity": 23.6, "electronic_permittivity": 11.2, "ionic_permittivity": 12.4, "refractive_index": 3.34, "principal_refractive_indices": [3.147, 3.438, 3.438], "birefringence": 0.291, "reflectance_below_the_gap": 0.291, "electronic_polarisability_Å3_per_formula_unit": 47.5, "static_permittivity_tensor": [[26.1, 0, 0], [0, 26.1, 0], [0, 0, 18.5]], "electronic_permittivity_tensor": [[11.8, 0, 0], [0, 11.8, 0], [0, 0, 9.9]], "born_charges_e": [{"site": "Ca1", "mean": 2.24, "tensor": [[2.23, -0.05, 0], [0.05, 2.23, 0], [0, 0, 2.25]]}, {"site": "Ca2", "mean": 2.4, "tensor": [[2.47, -0.28, 0.12], [-0.28, 2.47, 0.12], [0.11, 0.11, 2.26]]}, {"site": "Bi1", "mean": -3.22, "tensor": [[-3.34, 0, 0], [0, -3.34, 0], [0, 0, -2.98]]}, {"site": "Bi2", "mean": -3.14, "tensor": [[-3.34, 0.13, 0], [0.13, -3.34, 0], [0, 0, -2.74]]}, {"site": "F", "mean": -2.35, "tensor": [[-2.11, 0, 0], [0, -2.11, 0], [0, 0, -2.83]]}], "infrared_active_frequencies_cm-1": [53, 66, 71, 116, 121, 124, 136, 156, 183, 187, 211, 262, 292], "permittivity_that_each_adds": [3.49, 0.11, 0.2, 0.33, 1.59, 4.4, 0.71, 0.0, 0.33, 0.01, 0.16, 0.64, 0.44], "other_optical_frequencies_cm-1": [38, 56, 61, 67, 68, 79, 80, 84, 93, 100, 110, 115, 118, 133, 138, 168, 171, 185, 196, 211, 257, 262, 266, 295], "highest_polar_longitudinal_frequency_cm-1": 314}, "structure": {"cell": {"a": 8.601, "c": 13.937}, "sites": [["Ca", "4c", 0, 0, 0], ["Ca", "16l", 0.1466, 0.6466, 0.1421], ["Bi", "4a", 0, 0, 0.25], ["Bi", "8h", 0.3429, 0.8429, 0], ["F", "4b", 0, 0.5, 0.25]], "relaxed_in": "r²SCAN+rVV10", "starting_structure": "a guess, made by putting other elements into another crystal's structure, and relaxing or resizing it with learned potentials"}, "ground_state": {"method": "r²SCAN+rVV10", "program": "dft", "energy_above_hull_meV_per_atom": 0, "magnetic_order": "none"}, "notes_on_the_results": {"notes": ["The least direct gap is only 0.44 eV in r²SCAN+rVV10, whose gaps are usually too narrow, and spin–orbit coupling is left out, so the electronic permittivity and the figures that follow from it may be far off.", "Of the 12.4 that the ions add to the mean permittivity, 4.40 comes from the vibration at 124 cm⁻¹ (kinetic energy 72% Ca and 26% Bi), 3.49 from that at 53 cm⁻¹ (92% Bi) and 1.59 from that at 121 cm⁻¹ (86% Ca and 14% Bi). The polar vibrations' mean frequency, weighted by what each adds and taken over inverse squares, is 83 cm⁻¹.", "The lowest optical vibration's kinetic energy is 85% Bi and 14% Ca, and the highest one's 82% F and 18% Ca.", "Spin–orbit coupling closes the gap in r²SCAN+rVV10, so these values, which leave it out, may be far off.", "The structure's symmetry forbids piezoelectricity."]}, "run_times": {"this_property": ["r²SCAN+rVV10 finite-difference Γ-point phonons with their ground state (18 atoms, 75 k-points): 5.4 min on 16 vCPUs (Intel Xeon).", "r²SCAN DFPT permittivity and Born charges with their ground state (18 atoms, 75 k-points, further k-points of its own for the field's response): 96 s on 16 vCPUs (AMD EPYC).", "Together these used 1.9 vCPU-hours."]}}